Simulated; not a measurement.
{"formula": "C14H22N2Sn", "space_group": "Cmcm", "property": "relaxed structure and formation energy", "method": {"name": "r²SCAN+rVV10", "program": "dft", "known_error": "On molecular and organic crystals with hydrogen in our tests, none with a Hubbard U, it put 14 formation energies 0.1 eV per atom below their measured enthalpies, and made volumes 5% too small, on average. Its competing phases and elements may have used any of our builds. Put on one zero, their energies agreed within 0.13 meV per atom in nine of ten, but about one magnetic run in fifty ended in another state."}, "notes": ["The values with spin–orbit coupling rest on a further run, with no atom moved. All the others leave it out.", "The hull is built from a list of measured and predicted phases of these elements, in the same method. Most of those were relaxed by a learned potential and then loosely by DFT, which in a few left the potential's cell as it was.", "The formation energy leaves out zero-point energy, which matters with so much hydrogen.", "The cohesive energy is relative to free atoms, and not to free molecules.", "An organic compound can lie far above the hull and still keep, since its bonds change only over high barriers.", "The groups are judged by their atoms' distances, and leave out bonds to metals.", "A label such as H1 counts that element's sites, in the structure's order.", "Our list of phases has no other structure of this formula, so none was compared."], "caution": "Some of these results are doubtful; see the notes after them.", "structure": {"cell": {"a": 6.793, "b": 10.517, "c": 19.386}, "sites": [["N", "8f", 0, 0.1608, 0.1815], ["H", "8f", 0, 0.0782, 0.6228], ["H", "8f", 0, 0.2793, 0.6865], ["H", "8f", 0, 0.3406, 0.0368], ["H", "16h", 0.1306, 0.3672, 0.1143], ["H", "16h", 0.1809, 0.1443, 0.0164], ["H", "16h", 0.2051, 0.0243, 0.0791], ["H", "16h", 0.1837, 0.3266, 0.5928], ["Sn", "4c", 0, 0.3154, 0.25], ["C", "8f", 0, 0.0432, 0.2126], ["C", "8f", 0, 0.0748, 0.6785], ["C", "8f", 0, 0.1792, 0.106], ["C", "8f", 0, 0.1898, 0.7142], ["C", "8f", 0, 0.3223, 0.0922], ["C", "16h", 0.1864, 0.1259, 0.0718]], "relaxed_in": "r²SCAN+rVV10", "before_relaxation": {"source": "a measured one from the Crystallography Open Database", "space_group": "Cmcm", "cell": {"a": 6.792, "b": 10.737, "c": 19.968}, "sites": [["N", "8f", 0, 0.1593, 0.1834], ["H", "8f", 0, 0.0734, 0.6331], ["H", "8f", 0, 0.2614, 0.6913], ["H", "8f", 0, 0.335, 0.0466], ["H", "16h", 0.12, 0.3565, 0.111], ["H", "16h", 0.1845, 0.1389, 0.0288], ["H", "16h", 0.1942, 0.0329, 0.0851], ["H", "16h", 0.1967, 0.3368, 0.5968], ["Sn", "4c", 0, 0.3092, 0.25], ["C", "8f", 0, 0.0434, 0.2138], ["C", "8f", 0, 0.0722, 0.6807], ["C", "8f", 0, 0.1757, 0.1096], ["C", "8f", 0, 0.1849, 0.7152], ["C", "8f", 0, 0.3159, 0.0951], ["C", "16h", 0.1875, 0.1229, 0.0771]]}}, "values": {"formation_energy_eV_per_atom": -0.094, "energy_above_hull_meV_per_atom": 113, "cohesive_energy_eV_per_atom": 4.51, "band_gap_eV": 2.0, "gap_is_direct": false, "least_direct_gap_eV": 2.5, "density_g_per_cm3": 1.62, "volume_Å3_per_atom": 8.88, "magnetic_order": "none", "formation_energy_with_spin_orbit_eV_per_atom": -0.094, "band_gap_with_spin_orbit_eV": 1.99, "least_direct_gap_with_spin_orbit_eV": 2.48, "covalent_groups_of_non_metals_per_formula_unit": {"C14H22N2": 1}, "dimensions_of_bonding": 0, "is_polar": false, "nearest_neighbours_Å": {"H–C": 1.08, "N–C": 1.38, "N–Sn": 2.1}, "neighbours": {"N": "2 C at 1.38 and 1.48 Å (123° apart) and 1 Sn at 2.10 Å", "H1, H2, H3, H4, H5, H6 and H7": "1 C at 1.08 to 1.09 Å", "Sn": "2 N at 2.10 Å (78° apart)", "C1": "1 N at 1.38 Å and 2 C at 1.41 and 1.45 Å", "C2 and C4": "1 H at 1.08 Å and 2 C at 1.39 to 1.41 Å (C–C–C 120 to 122°)", "C3": "1 N at 1.48 Å and 3 C (1 at 1.53 and 2 at 1.54 Å)", "C5 and C6": "3 H at 1.09 Å and 1 C at 1.53 to 1.54 Å"}, "lowest_mixture_of_other_formulas": [{"formula": "CH4", "space_group": "I-43m", "share_of_atoms": 0.513, "formation_energy_eV_per_atom": -0.258, "structure_is_from": "the Materials Project"}, {"formula": "C", "share_of_atoms": 0.256}, {"formula": "NH3", "space_group": "P2_13", "share_of_atoms": 0.205, "formation_energy_eV_per_atom": -0.365, "structure_is_from": "the Materials Project"}, {"formula": "Sn", "share_of_atoms": 0.026}], "energy_above_that_mixture_meV_per_atom": 113}, "measured": ["Measured at 153 K: a = 6.792 Å, b = 10.737 Å and c = 19.968 Å (Krupski et al., Dalton transactions, 2014; COD 7029263). The relaxed volume is 4.9% smaller. In the measured cell, the relaxed fractional coordinates put every atom but H within 0.12 Å of its measured place, and every H within 0.26 Å. A measured place of H is often rough, above all where it was found with X-rays, which hardly see H and put it too near the atom that it is bonded to."], "notes_on_the_results": {"notes": ["DFT reaches this structure both by itself and after a learned potential has taken the relaxation's first steps. No distortion of lower symmetry was looked for, except any that an order of spins or orbitals brings, so the crystal may be unstable against one.", "The strongest bonds, judged by their lengths, form separate SnC₁₄N₂H₂₂ groups, and the shortest contact between those is H–H at 2.11 Å. Between atoms other than H it is Sn–C at 3.47 Å.", "The formation energy is relative to N₂ molecules, H₂ molecules, grey Sn and graphite.", "No moments survive from a start with parallel spins.", "The band gap is indirect, from Γ to the zone-boundary point k = (0.5, 0.5, 0). The least direct gap lies at a point near k = (0.29, 0, 0). Here k is in the reciprocal axes of the conventional cell.", "In our tests on crystals of molecules, so narrow a gap in r²SCAN+rVV10 was typically 25 to 40% narrower than HSE06's, which may itself be too narrow."]}, "run_times": {"relaxation_and_ground_state": ["The learned potential PET-MAD, first guess at the structure, which DFT may not use (78 atoms): 33 s on 4 vCPUs (Intel Xeon).", "r²SCAN+rVV10 single point, 3 runs (78 atoms): from 6 s (12 k-points) to 16 s (16 k-points, spin-polarised) on 16 vCPUs (AMD EPYC), summing to 35 s.", "r²SCAN+rVV10 relaxation, 5 runs (78 atoms): from 12 s (16 k-points, 2 steps) to 26 s (12 k-points, 11 steps) on 16 vCPUs (AMD EPYC), summing to 87 s.", "r²SCAN+rVV10 single point with band energies, 3 runs (78 atoms, 16 k-points): from 11 s (bands at 10 k-points) to 17 s (bands at 34 k-points) on 16 vCPUs (AMD EPYC), summing to 41 s.", "r²SCAN+rVV10+SOC single point with band energies (78 atoms, 12 k-points, bands at 13 k-points): 16 s on 16 vCPUs (AMD EPYC).", "Together these used 50 vCPU-minutes."]}}